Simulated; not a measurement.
{"formula": "Ca3ZnON2", "space_group": "P4/mmm", "property": "dielectric response", "method": {"name": "r²SCAN perturbation theory, at 0 K", "program": "dft", "known_error": "In our tests against measurements, in r²SCAN, electronic permittivities of main-group and closed-shell compounds were typically 4% too high (65 crystals), and static ones under 20 were 4% off (85, mostly measured at room temperature)."}, "notes": ["In our tests on crystals that have gaps under 1.5 eV and no Pb or Bi, the electronic permittivity was up to 40% off.", "The indices and the reflectance, at normal incidence, hold well below the gap and above the vibrations, and the polarisability is by Clausius and Mossotti's relation. A single permittivity is a mean over directions, and the single index and the reflectance follow from the mean electronic permittivity. The principal indices are listed lowest first, and the birefringence is their spread.", "Tensors have x along a and y in the plane of a and b, and a Born tensor is that of the atom at its site's listed position, with a row for each direction of the field. An element's sites are numbered in the structure's order.", "The listed frequencies are harmonic, at Γ and transverse, with each degenerate set given once. Stability away from Γ wasn't calculated."], "caution": "Some of these results are doubtful; see the notes after them.", "values": {"static_permittivity": 15.0, "electronic_permittivity": 5.05, "ionic_permittivity": 9.95, "refractive_index": 2.25, "principal_refractive_indices": [2.161, 2.161, 2.407], "birefringence": 0.246, "reflectance_below_the_gap": 0.147, "electronic_polarisability_Å3_per_formula_unit": 14.6, "static_permittivity_tensor": [[14.8, 0, 0], [0, 14.8, 0], [0, 0, 15.3]], "electronic_permittivity_tensor": [[4.67, 0, 0], [0, 4.67, 0], [0, 0, 5.8]], "born_charges_e": [{"site": "Ca1", "mean": 2.74, "tensor": [[2.21, 0, 0], [0, 2.21, 0], [0, 0, 3.82]]}, {"site": "Ca2", "mean": 2.27, "tensor": [[2.39, 0, 0], [0, 2.39, 0], [0, 0, 2.05]]}, {"site": "Zn", "mean": 0.59, "tensor": [[-0.01, 0, 0], [0, -0.01, 0], [0, 0, 1.8]]}, {"site": "O", "mean": -2.63, "tensor": [[-2.23, 0, 0], [0, -2.23, 0], [0, 0, -3.44]]}, {"site": "N", "mean": -2.63, "tensor": [[-2.37, 0, 0], [0, -2.37, 0], [0, 0, -3.14]]}], "infrared_active_frequencies_cm-1": [144, 198, 201, 222, 285, 321, 445, 698], "permittivity_that_each_adds": [0.86, 0.32, 1.75, 2.62, 0.0, 2.97, 1.17, 0.25], "other_optical_frequencies_cm-1": [131, 272, 287, 685], "highest_polar_longitudinal_frequency_cm-1": 767}, "structure": {"cell": {"a": 3.526, "c": 8.598}, "sites": [["Ca", "1a", 0, 0, 0], ["Ca", "2h", 0.5, 0.5, 0.266], ["Zn", "1b", 0, 0, 0.5], ["O", "1c", 0.5, 0.5, 0], ["N", "2g", 0, 0, 0.2879]], "relaxed_in": "r²SCAN", "starting_structure": "a calculated one from the Alexandria database"}, "ground_state": {"method": "r²SCAN", "program": "dft", "energy_above_hull_meV_per_atom": 11, "magnetic_order": "none"}, "notes_on_the_results": {"notes": ["The k-mesh may be coarse for the vibrations. It wasn't refined further, since a small error in their forces would change the static permittivity by under 4%.", "Of the 9.95 that the ions add to the mean permittivity, 2.97 comes from the vibration at 321 cm⁻¹ (kinetic energy 83% N and 14% Ca), 2.62 from that at 222 cm⁻¹ (83% O and 15% Ca) and 1.75 from that at 201 cm⁻¹ (47% Ca, 37% Zn and 14% N). The lowest vibration that adds 0.1 or more is at 144 cm⁻¹ (52% Zn and 43% Ca), and adds 0.86. The polar vibrations' mean frequency, weighted by what each adds and taken over inverse squares, is 234 cm⁻¹.", "The lowest optical vibration's kinetic energy is 73% Ca and 27% N, and the highest one's 71% N and 25% Zn.", "The structure's symmetry forbids piezoelectricity.", "The remaining notes are on the crystal's structure and ground state.", "At its size, the gap in r²SCAN is typically 20 to 40% too narrow, by our tests, and can be under half the real one."]}, "run_times": {"this_property": ["r²SCAN DFPT Γ-point phonons, permittivity and Born charges with their ground state (7 atoms, 128 k-points, further k-points of its own for the field's response): 33 s on 4 vCPUs (Intel Xeon)."]}}